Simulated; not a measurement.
{"formula": "BaTiSi2O7", "space_group": "C2", "property": "refractive index and optical absorption", "method": {"name": "r²SCAN by independent particles, moved to HSE06's gap, without excitons, local fields, phonons or spin–orbit coupling", "program": "dft", "known_error": "In our tests on 54 crystals with direct gaps over 1.2 eV, it missed the refractive index measured below the gap by 3% on average, while Abbe numbers were about a quarter too high, and absorption near the edge was often only half the measured."}, "notes": ["The onsets share the error of HSE06's gap. In our tests on 35 oxides of early transition metals to which it gave over 4 eV, HSE06's gap was always wider than the measured one, mostly an edge of absorption, by 1.0 eV on average.", "The remaining notes are on the crystal's structure and ground state.", "The gap in r²SCAN is typically 20 to 30% too narrow, by our tests."], "values": {"refractive_index_at_long_wavelengths": 1.89, "electronic_permittivity": 3.56, "refractive_index_at_589_nm": 1.93, "refractive_index_at_589_nm_by_polarisation": {"along b": 1.91, "at 25° from c": 1.92, "at 17° from a": 1.96}, "birefringence_at_long_wavelengths": 0.038, "birefringence_at_589_nm": 0.043, "abbe_number": 28, "onset_of_direct_absorption_at_1_per_μm_eV": 4.43, "onset_above_band_gap_eV": 0.16, "onset_of_direct_absorption_at_10_per_μm_eV": 4.75, "direct_absorption_at_589_nm_per_μm": 0, "efficiency_of_an_ideal_solar_cell_0.5_μm_thick_by_direct_absorption_percent": 0.0}, "structure": {"cell": {"a": 7.015, "b": 8.455, "c": 4.662, "beta": 97.37}, "sites": [["Ba", "2a", 0, 0, 0], ["Ti", "2a", 0, 0.5847, 0], ["Si", "4c", 0.2105, 0.2653, 0.4322], ["O", "2b", 0, 0.189, 0.5], ["O", "4c", 0.1492, 0.7656, 0.2699], ["O", "4c", 0.1551, 0.4267, 0.2414], ["O", "4c", 0.1957, 0.6357, 0.7728]], "relaxed_in": "r²SCAN", "starting_structure": "a calculated one from the Alexandria database"}, "ground_state": {"method": "r²SCAN", "program": "dft", "energy_above_hull_meV_per_atom": 142, "magnetic_order": "none"}, "notes_on_the_results": {"notes": ["Every transition is moved up by 1.32 eV, which makes the least direct gap 4.37 eV, as in HSE06. The band gap in HSE06 is 4.27 eV, and without phonons nothing is absorbed between the two.", "The transition across r²SCAN's least direct gap, at Γ, is weak: its Kane energy 2|p|²/m is 0.06 eV, as a mean over polarisations. No transition at that point up to 3.0 eV higher has a mean Kane energy of 1 eV.", "Some polarisation reaches 1 per μm at 4.39 eV, and at 4.49 eV all of them do, a spread of 0.10 eV. The first polarisation lies at 17° from c and the last along b, 90° apart.", "Up to 11 eV, the mean ε₂, smoothed by 0.1 eV, has peaks of 3.3 at 5.1 eV and 2.9 at 6.2 eV.", "The remaining notes are on the crystal's structure and ground state.", "Another structure of this formula, in space group P-1, lies 118 meV per atom below the crystal."]}, "run_times": {"this_property": ["HSE06 single point with band energies (11 atoms, 75 k-points, bands at 5 k-points): 9 s on 16 vCPUs (AMD EPYC).", "r²SCAN single point with independent-particle optics (11 atoms, 128 k-points, 78 bands, k·p interpolation between the k-points): 46 s on 4 vCPUs (Intel Xeon).", "r²SCAN single point with independent-particle optics (11 atoms, 128 k-points, 1 k-point for the optics, 28 empty bands): 27 s on 4 vCPUs (Intel Xeon).", "Together these used 7.3 vCPU-minutes."]}}